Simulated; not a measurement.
{"formula": "La2Pd2Al3", "space_group": "C2/m", "property": "optical response and colour of a metal", "method": {"name": "r²SCAN", "program": "dft", "known_error": "In our tests on 21 metals, its reflectance near 633 nm missed the measured one by 4 percentage points in the median, but by 19 to 28 in copper, TiN and AuAl₂, and in an earlier test by 38 in VN."}, "notes": ["The spectrum is that of independent particles, without local fields or spin–orbit coupling. The free electrons' damping isn't calculated, but taken as 0.1 eV. The transitions between bands are smeared by 0.1 eV, and their lifetimes, which would smooth peaks and dips, are left out.", "A reflectance is a flat surface's at normal incidence, and the colour is that of its mirror reflection in daylight. They and ε are means over polarisations. The film is free-standing and has that mean ε, and the sunlight is AM1.5G. The sphere is far smaller than the wavelength, and a value for a range is a mean over photon energy.", "r²SCAN misplaces the f levels of La, so the transitions from or to them are unreliable.", "The lowest plasmon is taken as the first energy at which ε₁ rises through zero with an ε₂ under 2, or under 5 if that zero is sharp. The strongest peak of energy loss can lie far higher. Over 8 eV ε₁ often grazes zero, so the plasmon can be many eV wide, and another zero could have counted. Its energy hasn't been tested against measurement."], "values": {"unscreened_plasma_energy_of_free_electrons_eV": 3.8, "least_unscreened_plasma_energy_over_polarisations_eV": 3.26, "polarisation_of_plasmon_and_onset": "in the direction in which the crystal conducts best", "lowest_plasmon_eV": 12.85, "interband_onset_eV": null, "reflectance_percent": {"450 nm": 52, "550 nm": 57, "633 nm": 56, "650 nm": 56}, "permittivity_at_633_nm": {"ε1": -3.4, "ε2": 18}, "interband_ε2": {"0.5 eV": 78, "0.75 eV": 53, "1 eV": 37, "1.25 eV": 28, "1.5 eV": 23, "2 eV": 18, "3 eV": 8.9, "5 eV": 7.2}, "plasmonic_quality_−ε1/ε2_at_633_nm": 0.19, "colour_CIELAB": {"L*": 80, "a*": 0, "b*": 4, "C*": 4}, "sunlight_absorbed_by_an_opaque_piece_percent": 39, "daylight_through_a_10_nm_film_percent": 27, "width_of_hyperbolic_range_eV": 0.0, "absorption_of_a_small_sphere_in_water_um2_per_um3": {"400 to 700 nm": 21, "700 to 1350 nm": 5.6}, "mean_interband_ε2_from_800_to_2500_nm": 41}, "structure": {"cell": {"a": 11.134, "b": 4.268, "c": 7.332, "beta": 119.75}, "sites": [["La", "4i", 0.3635, 0, 0.2278], ["Pd", "4i", 0.3643, 0, 0.787], ["Al", "2a", 0, 0, 0], ["Al", "4i", 0.1485, 0, 0.4307]], "relaxed_in": "r²SCAN", "starting_structure": "a calculated one from the Alexandria database"}, "ground_state": {"method": "r²SCAN", "program": "dft", "energy_above_hull_meV_per_atom": 33, "magnetic_order": "none"}, "notes_on_the_results": {"notes": ["The free electrons' plasma energy is 3.80 eV (4.2 along b, 3.8 at 19° from c and 3.3 at 49° from a). The plasmon is given for light polarised in the direction in which the crystal conducts best. That polarisation's ε₁ first rises through zero at 3.65 eV, but with an ε₂ of 6.2 that is too damped to count as a plasmon. The lowest zero that is sharp, or has little loss, is the plasmon at 12.85 eV.", "For light polarised in the direction in which the crystal conducts best, the ε₂ of the transitions between bands is already over 1 at 0.3 eV, the lowest energy that is looked at, so no onset is given. A clear window, in which it stays under 1 just above the plasmon, is looked for only where the plasmon lies under 5 eV.", "At 633 nm, depending on the polarisation, the reflectance runs from 55 to 58%, a contrast of 4 points by the unrounded values.", "The absorption of a small sphere of it in water has no strong, clear peak between 0.5 and 5 eV, but rises to 66 μm² per μm³ by 5 eV. The sphere's plasmon needs ε₁ near −3.5 and a small ε₂.", "From 3.20 eV to 4.73 eV, ε₁ is negative for one polarisation and positive for another, and that is the widest of several such stretches. But to count as hyperbolic it has to be larger in size than ε₂ in both, and no such range is 0.05 eV wide. Within that stretch it comes nearest at 4.04 eV, where ε is −3.4 + 8.4i at 52° from c and 2.1 + 7.2i along b."]}, "run_times": {"this_property": ["r²SCAN single point with independent-particle optics (7 atoms, 400 k-points, 200-point k-mesh for the optics, 113 bands, k·p interpolation between the k-points): 83 s on 4 vCPUs (AMD EPYC)."]}}